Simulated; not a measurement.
{"formula": "La2SbO2", "space_group": "I4/mmm", "property": "Mössbauer parameters", "of": {"nucleus": "121Sb"}, "method": {"name": "r²SCAN", "program": "dft", "known_error": "In our tests its isomer shifts missed 16 measured ones by 0.5 mm/s on average, and its quadrupole couplings missed 83 measured ones of various elements, three of them Sb's, by 10% in the median."}, "notes": ["The parameters are for atoms at rest. Velocities are for the γ ray of 37.13 keV. The coupling is eQVzz, for the ground level's tabulated quadrupole moment Q of −543 mb (Stone, IAEA, INDC(NDS)-0833, 2021).", "The isomer shift is against InSb, from the density at the nucleus by a straight line that is fitted to the measured shifts of 16 sites. In our tests that line put InSb itself at +0.47 mm/s, and not at zero. How well it ranks similar crystals hasn't been tested.", "Spin–orbit coupling is left out, which can move the gradients at and beside Sb. In our tests it moved some heavy elements' by next to nothing, and Bi's in Bi₂Se₃ by over half."], "structure": {"cell": {"a": 4.053, "c": 14.049}, "sites": [["La", "4e", 0, 0, 0.3373], ["Sb", "2a", 0, 0, 0], ["O", "4d", 0, 0.5, 0.25]], "relaxed_in": "r²SCAN", "starting_structure": "a calculated one, made by putting other elements into a structure from the Materials Project or the Crystallography Open Database and relaxing it with the learned potential PET-OMat"}, "values": {"sites": {"Sb": {"isomer_shift_mm_per_s": -0.39, "quadrupole_coupling_mm_per_s": 15.77, "Vzz_1e21_V_per_m2": -36.0, "asymmetry": 0, "Vzz_axis": "along c"}}}, "ground_state": {"method": "r²SCAN", "program": "dft", "energy_above_hull_meV_per_atom": 17, "magnetic_order": "none"}, "notes_on_the_results": {"notes": ["By Löwdin's projections, Sb's valence shell holds 1.70 s and 3.81 p electrons, of which the p orbital along the axis of Vzz holds 1.48 electrons, and the two across it 1.17 each on average. These counts move charge from anions to cations, so they compare only between sites with like neighbours, and to about 0.03 electron. In our tests such counts followed large changes of a gradient, but not always those of about 10%. In a few test crystals an s electron was worth about −19 mm/s of shift, and a p electron +1.", "The remaining notes are on the crystal's structure and ground state.", "The crystal lies 17 meV per atom above another structure of this formula, one from our own calculations in space group Cmce."]}, "run_times": {"this_property": ["r²SCAN single point with electric field gradients, 2 runs (5 atoms): 10 s (1,728 k-points) and 29 s (3,200 k-points) on 4 vCPUs (AMD EPYC).", "r²SCAN single point (5 atoms, 800 k-points): 7 s on 4 vCPUs (AMD EPYC).", "Together these used 3.1 vCPU-minutes."]}}